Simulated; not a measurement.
{"formula": "MnPaAsO6", "space_group": "P-31c", "property": "magnetic ordering temperature, exchange couplings and magnons", "method": {"name": "r²SCAN+U (U = 1.7 eV on Mn) fit to collinear orders' energies, with a classical Monte Carlo", "program": "The DFT code and UppASD 6.0.2", "known_error": "On oxides and fluorides with a U it was mostly too low, and came within a quarter of the measured ordering temperature for 7 of 9 in our first test but only 1 of 11 in a second, where it gave 0.1 to 2 times the measured one, and it was far too high for a ferromagnetic iodide."}, "notes": ["These values belong to the calculated collinear order, which may well not be the real one, and another order would have others.", "The couplings are from the energies of collinear orders, with the relaxed crystal held. 11 runs were made, in cells of up to 36 atoms. The k-meshes have 24 to 48 points.", "The model leaves out anisotropy, which can hold a collinear order against a small gain.", "The Curie–Weiss temperature is much rougher than an ordering temperature, and can have the wrong sign where couplings compete.", "A coupling's neighbours are the number of such pairs that an atom of its first site has, on average.", "With the same couplings, quantum spins S would have mean-field and Curie–Weiss temperatures (S + 1)/S times as large as these classical ones.", "With a U the couplings and magnons may still be too strong. Classical spins order too low, which can hide that in the temperature.", "The values leave out spin–orbit coupling.", "The remaining notes are on the crystal's structure and ground state.", "Few compounds of Pa have been made, so a missing competing phase is likelier than usual.", "In our tests on oxides of divalent Mn or Ni, the gap in r²SCAN with a U was mostly too narrow, by up to 1.8 eV.", "r²SCAN+U can choose the wrong magnetic order, or give one to a crystal that really has none."], "caution": "Some of these results are doubtful; see the notes after them.", "structure": {"cell": {"a": 5.351, "c": 8.886}, "sites": [["Mn", "2b", 0, 0, 0], ["Pa", "2c", "1/3", "2/3", 0.25], ["As", "2d", "2/3", "1/3", 0.25], ["O", "12i", 0.0484, 0.3779, 0.6343]], "relaxed_in": "r²SCAN+U (U = 1.7 eV on Mn)", "starting_structure": "a calculated one from the Alexandria database"}, "values": {"neel_temperature_K": null, "mean_field_temperature_K": null, "curie_weiss_temperature_K": -18, "model_keeps_the_order": false, "magnon_bandwidth_meV": null, "mean_spins_with_what_they_induce_μB": {"Mn": 5.0}, "chief_couplings": [{"pair": "Mn–Mn", "distance_Å": 4.44, "neighbours": 2, "spins": "opposed", "J_meV": -0.54}, {"pair": "Mn–Mn", "distance_Å": 5.35, "neighbours": 6, "spins": "parallel", "J_meV": -0.17}, {"pair": "Mn–Mn", "distance_Å": 6.95, "neighbours": 6, "spins": "opposed", "J_meV": -0.42}]}, "ground_state": {"method": "r²SCAN+U", "program": "dft", "energy_above_hull_meV_per_atom": 198, "magnetic_order": "antiferromagnetic"}, "notes_on_the_results": {"notes": ["They are fitted to E = −Σ J e·e over pairs of unit vectors, so a positive J favours parallel spins. There are 4 couplings, out to 8.9 Å, which take in those of longer bonds. Of the couplings, 1 is too small to tell from none, and taken as none. The fit has no separate term for one bond within that reach, at 6.95 Å, so its coupling is either missing or taken in by others. The fit misses the energies by 0.00 meV per spin, where those energies span 3.6 meV per spin.", "All of one atom's couplings add up to: Mn +2.58 meV. In such a sum each counts as positive where it favours this order. In the model, parallel spins lie 3.6 meV per spin above this order, with the structure held.", "Cooled in UppASD, the model ends in a spiral or canted state, 0.07 meV per spin below this order. That gain is 4.9% of the cooled state's energy. In that state the Mn–Mn pairs at 4.44 Å that are opposed in this order have a mean cosine of 0.00, and the Mn–Mn pairs at 5.35 Å that are parallel in this order have a mean cosine of −0.50.", "In a classical Monte Carlo (UppASD) the cooled state orders at 7.2 K, against 11 K in mean field. Since that state isn't the collinear order that was calculated, neither of its temperatures is given as a value."]}, "run_times": {"this_property": ["r²SCAN+U single point, 2 runs (18 atoms, 48 k-points, spin-polarised): 38 to 40 s each on 4 vCPUs (Intel Xeon).", "r²SCAN+U single point, 9 runs (36 atoms, spin-polarised): from 18 s to 60 s (both of those: 24 k-points) on 16 vCPUs, summing to 5.4 min.", "UppASD, classical Heisenberg Monte Carlo temperature scan with the model's ground state (2 spins and 14 couplings per cell, supercells of some thousands of spins): 14 s on 16 vCPUs (Intel Xeon).", "Together these used 95 vCPU-minutes."]}}